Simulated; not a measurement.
{"formula": "SiOF2", "space_group": "P2_1", "property": "relaxed structure and formation energy", "method": {"name": "r²SCAN+rVV10", "program": "dft", "known_error": "On crystals of molecules or chains in our tests, it missed measured formation enthalpies by 0.07 eV per atom and volumes by 3% on average; but in 131 F-rich crystals, r²SCAN+rVV10, mostly without a U, made every volume smaller than the measured one, by 6% on average. Its competing phases and elements may have used any of our builds. Put on one zero, their energies agreed within 0.13 meV per atom in nine of ten, but about one magnetic run in fifty ended in another state."}, "notes": ["The hull is built from a list of measured and predicted phases of these elements, in the same method. Most of those were relaxed by a learned potential and then loosely by DFT, which in a few left the potential's cell as it was.", "A label such as Si1 counts that element's sites, in the structure's order.", "The formation energy is relative to diamond Si, O₂ molecules and F₂ molecules.", "The gap of a halide in r²SCAN+rVV10 is typically 25 to 35% too narrow, by our tests."], "structure": {"cell": {"a": 4.903, "b": 8.21, "c": 5.259, "beta": 90.58}, "sites": [["Si", "2a", 0.0199, 0, 0.3174], ["Si", "2a", 0.3159, 0.7466, -0.0069], ["O", "2a", 0.1479, 0.8335, 0.2146], ["O", "2a", 0.1728, 0.5828, 0.8951], ["F", "2a", 0.1541, 0.4654, 0.4404], ["F", "2a", 0.2551, 0.1208, 0.3946], ["F", "2a", 0.3916, 0.2054, 0.9015], ["F", "2a", 0.3491, 0.8681, 0.7645]], "relaxed_in": "r²SCAN+rVV10", "before_relaxation": {"source": "a calculated one from the Open Quantum Materials Database", "space_group": "P2_1", "cell": {"a": 4.599, "b": 7.75, "c": 5.133, "beta": 92.99}, "sites": [["Si", "2a", 0.0188, 0, 0.3264], ["Si", "2a", 0.3403, 0.7388, 0.018], ["O", "2a", 0.1873, 0.8254, 0.2599], ["O", "2a", 0.1931, 0.5611, 0.9176], ["F", "2a", 0.1774, 0.4772, 0.4328], ["F", "2a", 0.2559, 0.1437, 0.3951], ["F", "2a", 0.3315, 0.202, 0.8917], ["F", "2a", 0.3358, 0.8713, 0.7825]]}}, "values": {"formation_energy_eV_per_atom": -3.272, "energy_above_hull_meV_per_atom": 20, "cohesive_energy_eV_per_atom": 5.63, "band_gap_eV": 7.51, "gap_is_direct": false, "least_direct_gap_eV": 7.62, "density_g_per_cm3": 2.58, "volume_Å3_per_atom": 13.23, "magnetic_order": "none", "dimensions_of_bonding": 1, "is_polar": true, "nearest_neighbours_Å": {"Si–F": 1.57, "Si–O": 1.6}, "neighbours": {"Si1 and Si2": "2 F at 1.57 Å and 2 O at 1.60 to 1.61 Å [SiF₂O₂ tetrahedron]", "O1 and O2": "2 Si at 1.60 to 1.61 Å (146° apart)", "F1, F2, F3 and F4": "1 Si at 1.57 Å"}, "shortest_distances_of_other_pairs_Å": {"Si–Si": 3.07}, "lowest_mixture_of_other_formulas": [{"formula": "SiF4", "space_group": "I-43m", "share_of_atoms": 0.625, "formation_energy_eV_per_atom": -3.401, "structure_is_from": "the Materials Project"}, {"formula": "SiO2", "space_group": "P3_221", "share_of_atoms": 0.375, "formation_energy_eV_per_atom": -3.055, "structure_is_from": "the Materials Project"}], "energy_above_that_mixture_meV_per_atom": -1}, "notes_on_the_results": {"notes": ["DFT reaches this structure both by itself and after a learned potential has taken the relaxation's first steps. No distortion of lower symmetry was looked for, except any that an order of spins or orbitals brings, so the crystal may be unstable against one.", "Through its 2 O and 2 F, each Si shares corners with 2 Si (Si–O–Si 146°).", "The strongest bonds, judged by their lengths, form chains, and the shortest contact between those is F–F at 2.77 Å.", "The crystal lies 20 meV per atom above another structure of this formula, one from our own calculations in space group P2_12_12_1. That structure has a formation energy of −3.292 eV per atom and 12.6 Å³ per atom, and is listed with 16 atoms in its primitive cell. On its own mesh of k-points, that structure's gap is 7.3 eV in r²SCAN+rVV10.", "No moments survive from a start with parallel spins.", "The band gap is indirect, from a point near k = (0.5, 0.33, 0) to Γ. The least direct gap lies at Γ. Here k is in the reciprocal axes of the conventional cell."]}, "run_times": {"relaxation_and_ground_state": ["The learned potential PET-MAD, first guess at the structure, which DFT may not use (16 atoms): 16 s on 4 vCPUs (AMD EPYC).", "r²SCAN+rVV10 single point, 2 runs (16 atoms, spin-polarised): 21 s (36 k-points) and 24 s (60 k-points) on 4 vCPUs (Intel Xeon).", "r²SCAN+rVV10 relaxation, 4 runs (16 atoms): from 8 s (36 k-points, 7 steps) to 13 s (180 k-points, 2 steps) on 16 vCPUs, summing to 40 s.", "r²SCAN+rVV10 single point with band energies (16 atoms, 48 k-points, bands at 109 k-points): 11 s on 16 vCPUs (AMD EPYC).", "r²SCAN+rVV10 single point with band energies (16 atoms, 48 k-points, bands at 20 k-points): 22 s on 4 vCPUs (Intel Xeon).", "Together these used 19 vCPU-minutes."]}}